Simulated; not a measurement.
{"formula": "AgAu5In2", "space_group": "Pbam", "property": "relaxed structure and formation energy", "method": {"name": "r²SCAN", "program": "dft", "known_error": "On alloys and other crystals with few anions or none in our tests, it missed measured formation enthalpies by 0.05 eV per atom and volumes by 1.5% on average. Its competing phases and elements may have used any of our builds. Put on one zero, their energies agreed within 0.13 meV per atom in nine of ten, but about one magnetic run in fifty ended in another state."}, "notes": ["A learned potential took the relaxation's first steps, and DFT finished it. No distortion of lower symmetry was looked for, except any that an order of spins or orbitals brings, so the crystal may be unstable against one.", "The values with spin–orbit coupling rest on a further run, with no atom moved. All the others leave it out.", "The hull is built from a list of measured and predicted phases of these elements, in the same method. Most of those were relaxed by a learned potential and then loosely by DFT, which in a few left the potential's cell as it was.", "In our tests the cohesive energies of 22 transition metals missed by 0.4 eV per atom on average, and a compound carries its elements' errors in proportion.", "The states at the Fermi level are averaged over about 0.1 eV.", "A label such as Au1 counts that element's sites, in the structure's order.", "The formation energy is relative to fcc Ag, fcc Au and tetragonal In.", "Our list of phases has no other structure of this formula, so none was compared."], "values": {"formation_energy_eV_per_atom": -0.127, "energy_above_hull_meV_per_atom": 42, "cohesive_energy_eV_per_atom": 3.23, "band_gap_eV": 0.0, "states_at_fermi_level_per_eV_per_atom": 0.29, "unenhanced_sommerfeld_coefficient_mJ_per_K2_per_mol_of_atoms": 0.68, "density_g_per_cm3": 14.91, "volume_Å3_per_atom": 18.41, "magnetic_order": "none", "formation_energy_with_spin_orbit_eV_per_atom": -0.125, "band_gap_with_spin_orbit_eV": 0.0, "states_at_fermi_level_with_spin_orbit_per_eV_per_atom": 0.3, "dimensions_of_bonding": 3, "is_polar": false, "nearest_neighbours_Å": {"Ag–Au": 2.9, "Au–In": 2.9, "Au–Au": 2.92}, "neighbours": {"Ag": "8 Au (4 at 2.90, 2 at 2.92 and 2 at 2.94 Å) and 4 In at 3.05 Å [cuboctahedron]", "Au1": "6 Au (2 at 2.92 and 4 at 3.01 Å), 2 Ag at 2.92 Å and 4 In at 2.96 Å [cuboctahedron]", "Au2": "7 Au (3 at 2.92, 2 at 3.00 and 2 at 3.03 Å), 1 Ag at 2.94 Å and 4 In (2 at 2.95 and 2 at 2.98 Å) [cuboctahedron]", "Au3": "4 In (1 at 2.90, 1 at 2.92 and 2 at 2.95 Å), 2 Ag at 2.90 Å and 6 Au (2 at 3.00, 2 at 3.01 and 2 at 3.03 Å) [cuboctahedron]", "In": "10 Au at 2.90 to 2.98 Å and 2 Ag at 3.05 Å [cuboctahedron]"}, "lowest_mixture_of_other_formulas": [{"formula": "AgAu3", "space_group": "Pm-3m", "share_of_atoms": 0.5, "formation_energy_eV_per_atom": -0.06, "structure_is_from": "the Materials Project"}, {"formula": "AuIn", "space_group": "Cmcm", "share_of_atoms": 0.5, "formation_energy_eV_per_atom": -0.28, "structure_is_from": "our own calculations"}], "energy_above_that_mixture_meV_per_atom": 42}, "structure": {"cell": {"a": 5.842, "b": 11.726, "c": 4.3}, "sites": [["Ag", "2a", 0, 0, 0], ["Au", "2c", 0, 0.5, 0], ["Au", "4g", 0.0118, 0.251, 0], ["Au", "4h", 0.2305, 0.8798, 0.5], ["In", "4h", 0.2352, 0.6283, 0.5]], "relaxed_in": "r²SCAN", "before_relaxation": {"source": "a calculated one from the Alexandria database", "space_group": "Pbam", "cell": {"a": 5.984, "b": 11.863, "c": 4.264}, "sites": [["Ag", "2a", 0, 0, 0], ["Au", "2c", 0, 0.5, 0], ["Au", "4g", 0.0054, 0.2511, 0], ["Au", "4h", 0.2376, 0.878, 0.5], ["In", "4h", 0.2424, 0.6266, 0.5]]}}, "notes_on_the_results": {"notes": ["The relaxed crystal is itself among the listed phases, one from Alexandria.", "No lower state came from starting with parallel spins."]}, "run_times": {"relaxation_and_ground_state": ["The learned potential PET-MAD, first guess at the structure, which DFT may not use (16 atoms): 16 s on 4 vCPUs (AMD EPYC).", "r²SCAN single point, 2 runs (16 atoms): 25 s (126 k-points, light settings) and 52 s (32 k-points, spin-polarised) on 4 vCPUs (Intel Xeon).", "r²SCAN single point, 3 runs (16 atoms): from 8 s (126 k-points, spin-polarised, light settings) to 26 s (288 k-points) on 16 vCPUs, summing to 43 s.", "r²SCAN relaxation, 2 runs (16 atoms): 18 s (140 k-points, 6 steps) and 37 s (288 k-points, 7 steps) on 16 vCPUs (AMD EPYC).", "r²SCAN single point with band energies (16 atoms, 168 k-points, bands at 156 k-points): 39 s on 16 vCPUs (Intel Xeon).", "r²SCAN single point with density of states (16 atoms, 64 k-points, 512-point k-mesh for the density of states): 17 s on 16 vCPUs (AMD EPYC).", "r²SCAN+SOC single point with density of states (16 atoms, 64 k-points, 512-point k-mesh for the density of states): 71 s on 16 vCPUs (Intel Xeon).", "Together these used 66 vCPU-minutes."]}}